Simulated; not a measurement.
{"formula": "Ag5F6", "space_group": "C2/m", "property": "orbital make-up of the electronic states", "method": {"name": "r²SCAN, with Löwdin's projections of the states", "program": "our DFT code", "known_error": "In our tests on 61 crystals, our DFT code and VASP agreed within 0.05 eV on a centre and 1 point on a share nine times in ten, but another choice of orbitals often changes a share by 10 to 60% of itself, and typically moves a centre by 0.1 eV, or by 0.3 for an early metal's d and 0.7 for a metal's p."}, "notes": ["Our DFT code projects the states on free atoms' orbitals, made orthogonal by Löwdin's method, and our own script averages over energy, so counts and shares are approximate.", "A shell's centre is the mean energy of the middle 80% of its filled states, over all its element's atoms, and its marks are the means around their 10% and 90% points. Its count includes its share of the bonds, so a formally empty shell has one too.", "What a shell has below the lowest energy that is counted, as in the 2s bands of N, O and F, is left out, so its count can be short.", "Energies are from the Fermi level, and states are counted down to −12 eV. A shell may have gaps between its marks, so its centre is a mean and needn't be a level. Weight in a distant band can pull a mark far out, and the centre too.", "Densities of states are of both spins, and are converged to about 5%, except beside narrow peaks and in dips. Those at the Fermi level are averaged over about 0.1 eV, so beside a steep edge they take in its tail.", "The rest of the states lies in shells that aren't named, such as most elements' outer s, or in no orbital, as between the atoms. Most metals' empty p shells aren't projected on, so their neighbours' counts and shares take in part of that weight."], "caution": "The crystal's structure or ground state is in some doubt; see the notes after the results.", "structure": {"cell": {"a": 6.484, "b": 9.866, "c": 5.71, "beta": 114.61}, "sites": [["Ag", "2a", 0, 0, 0], ["Ag", "4g", 0, 0.3505, 0], ["Ag", "4h", 0, 0.185, 0.5], ["F", "4i", 0.2138, 0, 0.7185], ["F", "8j", 0.255, 0.3366, 0.7699]], "relaxed_in": "r²SCAN", "starting_structure": "a calculated one from the Open Quantum Materials Database"}, "values": {"filled_shells": {"Ag 4d": {"electrons_per_atom": 9.8, "centre_eV": -1.72, "lower_mark_eV": -4.0, "upper_mark_eV": -0.7}, "F 2p": {"electrons_per_atom": 5.7, "centre_eV": -4.08, "lower_mark_eV": -5.3, "upper_mark_eV": -1.1}}, "states_at_the_fermi_level_per_eV_per_atom": 0.31, "mean_states_per_eV_per_atom_in_ranges_from_the_fermi_level": {"−1.5 to 0 eV": 1.55, "−0.3 to 0 eV": 0.65, "0 to 0.3 eV": 0.29, "0 to 1.5 eV": 0.071}, "shares_at_the_fermi_level_percent": {"Ag 4d": 65, "F 2p": 34, "the rest": 2}, "states_at_the_fermi_level_per_eV_per_atom_of_its_element": {"Ag 4d": 0.44, "F 2p": 0.19}}, "ground_state": {"method": "r²SCAN", "program": "our DFT code", "energy_above_hull_meV_per_atom": 35, "magnetic_order": "none"}, "notes_on_the_results": {"notes": ["Within 1.5 eV of the Fermi level the density of states, per eV and atom and averaged over about 0.1 eV, is highest (3.34) at −1.40 eV. It stays above half of that from −2.08 to −1.18 eV, which reaches beyond those 1.5 eV. Unaveraged, it is under 0.002, as in a gap or a very light band, from about +0.37 to +0.77 eV.", "The remaining notes are on the crystal's structure and ground state.", "By the formula's charges, there are holes on its Ag or its anions, which r²SCAN may spread too far. So the real crystal may have moments or a gap, as most other salts with such holes do in our calculations."]}, "run_times": {"this_property": ["Our DFT code, r²SCAN single point with density of states (11 atoms, 7×7×7 k-mesh, 13×13×13 k-mesh for the density of states): 35 s on 16 vCPUs (AMD EPYC)."]}}